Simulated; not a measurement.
{"formula": "AgMg2InTe4", "space_group": "I-42m", "property": "second-order optical susceptibility", "method": {"name": "r²SCAN perturbation theory to third order, for the electrons at low frequency with the ions held, on the structure from r²SCAN+rVV10", "program": "The DFT code, with our own scripts for the figures over directions", "known_error": "In our tests on 17 crystals with gaps over 1.5 eV in r²SCAN, a main entry was typically 15% from the one measured with infrared light and at worst 3 times it, in NaNO₂, and small entries were far rougher."}, "notes": ["The response has local fields but no excitons, and keeps r²SCAN's own gap, which is about 1.7 eV on its k-mesh, though a mesh can miss the band edges.", "d is half of χ⁽²⁾, in Voigt's notation with x, y and z along a, b and c. Symmetry, and Kleinman's at low frequency, gives the entries that aren't listed, and all change sign in the inverted crystal.", "A powder's d is Kurtz and Perry's root mean square over orientations, which ignores phase matching. The largest d is a size, without its sign.", "A direction in square brackets is a lattice vector's.", "The values leave out spin–orbit coupling.", "The remaining notes are on the crystal's structure and ground state.", "r²SCAN+rVV10 puts Cu's and Ag's filled d levels too high, so such a compound's gap is typically 0.6 to 1.1 eV too narrow, and can close.", "With spin–orbit coupling a gap in r²SCAN+rVV10 is usually too narrow, so it needn't be nearer the real one than the gap without."], "values": {"powder_d_pm_per_V": 32.1, "largest_d_with_pump_and_harmonic_polarised_alike_pm_per_V": 43.9, "light_polarised_for_that_d": "along [221]", "d_pm_per_V": {"d14": 38.0}, "refractive_indices_for_light_polarised": {"across c": 2.595, "along c": 2.558}, "miller_ratio_pm_per_V": 0.176}, "structure": {"cell": {"a": 6.484, "c": 12.718}, "sites": [["Ag", "2a", 0, 0, 0], ["Mg", "4d", 0, 0.5, 0.25], ["In", "2b", 0, 0, 0.5], ["Te", "8i", 0.2496, 0.2496, 0.1259]], "relaxed_in": "r²SCAN+rVV10", "starting_structure": "a calculated one from the Alexandria database"}, "ground_state": {"method": "r²SCAN+rVV10", "program": "dft", "energy_above_hull_meV_per_atom": 9, "magnetic_order": "none"}, "notes_on_the_results": {"notes": ["Miller's ratio is the powder's d over the cube of the mean linear susceptibility. The run bounds its own numerical error at 0.05 pm/V in an entry of d."]}, "run_times": {"this_property": ["r²SCAN DFPT Raman tensors and χ⁽²⁾ with their ground state (8 atoms, 4×4×4 k-mesh, 7×7×7 k-mesh for the density and further k-points of its own for the field's response): 5.3 min on 16 vCPUs (AMD EPYC)."]}}